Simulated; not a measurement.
{"formula": "Na4U3HfN8", "space_group": "R-3m", "property": "magnetic ground state among collinear orders", "method": {"name": "r²SCAN", "program": "dft", "known_error": "On compounds of Ce, Yb and the actinides in our tests, it told rightly whether a magnet has a net moment or is an antiferromagnet in 29 of 41, and gave moments to 30 of 43 that have no magnetic order. Its competing phases and elements may have used any of our builds. Put on one zero, their energies agreed within 0.13 meV per atom in nine of ten, but about one magnetic run in fifty ended in another state."}, "notes": ["The moments are spins alone, and a site's is that within a sphere whose radius is about 0.4 of its atom's shortest bond.", "The values with spin–orbit coupling rest on a further run, with no atom moved and the spins started along c. All the others leave it out. A small change in an actinide's spin doesn't show that the coupling matters little.", "A partly filled 5f shell has several states in r²SCAN, and a calculation can end in one that is up to 0.1 eV per atom above the lowest, with another gap and another ranking of the magnetic orders. In our tests against measurement, r²SCAN bound U₂N₃ too strongly, by 0.12 to 0.15 eV per atom, though it had UN's formation energy right.", "The moments on uranium are the spins alone, without the orbital moment, which opposes the spin and is usually as large or larger. The real moments on uranium, and their order, may be quite different, or they may vanish.", "The fillings of the 5f orbitals in these states weren't compared, so some of the difference between them may not be a coupling of the spins.", "r²SCAN puts the filled 5f levels of uranium too high and the empty ones too low, so the real gap may be much wider than r²SCAN's.", "The ground state's band edges weren't searched for again with spin–orbit coupling, so its gap with that may be too wide. The ground state's two gaps alone don't show whether spin–orbit coupling has inverted the bands.", "With spin–orbit coupling a gap in r²SCAN is usually too narrow, unless the bands are inverted, so it needn't be nearer the real one than the gap without."], "caution": "Some of these results are doubtful; see the notes after them.", "values": {"magnetic_order": "antiferromagnetic", "kind_of_order_is_decided_in_this_method": true, "net_moment_μB_per_formula_unit": 0.0, "site_moments_μB": {"U": [0.87, -0.87, 0.0]}, "with_spin_orbit": {"sizes_of_spin_moments_μB": {"U": {"from": 0.0, "to": 0.76}}}, "without_it_on_the_same_k_points": {"sizes_of_spin_moments_μB": {"U": {"from": 0.0, "to": 0.87}}}, "list_of_orders": [{"order": "parallel spins", "energy_meV_per_magnetic_atom": 0}, {"order": "spins opposed in none of the U–U pairs at 3.43 Å, none at 5.94 Å and all at 5.97 Å", "energy_meV_per_magnetic_atom": 1.0}, {"order": "spins opposed in 1/3 of the U–U pairs at 3.43 Å, 2/3 at 5.94 Å and 1/3 at 5.97 Å", "energy_meV_per_magnetic_atom": 7.4}, {"order": "spins opposed in 2/3 of the U–U pairs at 3.43 Å, 1/3 at 5.94 Å and 2/3 at 5.97 Å", "energy_meV_per_magnetic_atom": 7.6}]}, "structure": {"cell": {"a": 6.866, "c": 16.903}, "sites": [["Na", "3a", 0, 0, 0], ["Na", "9e", 0.5, 0, 0], ["U", "9d", 0.5, 0, 0.5], ["Hf", "3b", 0, 0, 0.5], ["N", "6c", 0, 0, 0.229], ["N", "18h", 0.1662, 0.8338, 0.1048]], "relaxed_in": "r²SCAN", "starting_structure": "a calculated one from the Alexandria database"}, "ground_state": {"method": "r²SCAN", "program": "dft", "energy_above_hull_meV_per_atom": 8}, "notes_on_the_results": {"notes": ["By their coarse meshes of k-points, the list's energies can be several meV off.", "Spins are opposed in all of the U–U pairs at 3.43 Å.", "This is the lowest state found from eight collinear starts. The list's distances and energies, per magnetic atom, are from rougher runs with fewer k-points, on the structure relaxed from parallel spins. The order that ends lowest has all at 3.43 Å, none at 5.94 Å and all at 5.97 Å opposed. With the two compared states relaxed and with the full k-points, this state lies 33 meV per magnetic atom below parallel spins. The list leaves out further states, from +8.9 up. In the list, the states at 0, +1.0 and +7.4 are metals. The atoms that count as magnetic here are 2/3 of the U.", "In its magnetic order, a distortion strains the crystal by up to 0.3% and shifts atoms by up to 0.05 Å, which is averaged out in the structure that is given. Before that averaging, 1/3 of U has 6 N (4 at 2.20 and 2 at 2.21 Å) and 2/3 has 6 N (2 at 2.24, 2 at 2.26 and 2 at 2.27 Å)."]}}